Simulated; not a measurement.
{"formula": "Tl3AuO6", "space_group": "P-1", "property": "plasma frequency and Fermi velocity", "method": {"name": "r²SCAN", "program": "The DFT code and BoltzTraP2 26.3.1", "known_error": "In our tests on 28 metals, its plasma frequencies missed the measured ones by 13% in the median and were mostly too high, most of all in the magnets Fe and FeSn, at 1.7 and 2.6 times the measured."}, "caution": "Some of these results are doubtful; see the notes after them.", "values": {"plasma_frequency_eV": null, "rms_fermi_velocity_1e5_m_per_s": null, "resistivity_times_mean_free_path_1e-16_ohm_m2": null}, "structure": {"cell": {"a": 3.526, "b": 5.57, "c": 7.13, "alpha": 89.91, "beta": 101.6, "gamma": 90.67}, "sites": [["Tl", "1a", 0, 0, 0], ["Tl", "2i", 0.3749, 0.475, 0.7321], ["Au", "1b", 0, 0, 0.5], ["O", "2i", 0.1127, 0.8083, 0.282], ["O", "2i", 0.186, 0.3152, 0.4161], ["O", "2i", 0.4752, 0.7451, 0.9582]], "relaxed_in": "r²SCAN", "starting_structure": "a calculated one, made by putting other elements into a structure from the Materials Project or the Crystallography Open Database and relaxing it with the learned potential PET-OMat"}, "ground_state": {"method": "r²SCAN", "program": "dft", "energy_above_hull_meV_per_atom": 24, "magnetic_order": "none"}, "notes_on_the_results": {"notes": ["BoltzTraP2 interpolated the bands from 2102 irreducible k-points. The sums over the Fermi surface are at 300 K, without spin–orbit coupling. The plasma frequency is Drude's, unscreened. All electrons are taken to have one mean free path λ, which isn't calculated. Correlations that make electrons heavier are left out. The figures below failed a check, so they are only a guide, and aren't given as values.", "The plasma frequency is 0.49 eV at 14° from c, 0.46 at 12° from the normal to the ac plane and 0.37 at 12° from the normal to the bc plane, with a root mean square of 0.44. The root-mean-square velocity is 2.36 × 10⁵ m/s. On their own k-mesh, these sums have 0.018 states per eV and atom at the Fermi level.", "The resistivity times λ is 672 × 10⁻¹⁶ Ω m² at 23° from the normal to the ac plane, 694 at 19° from c and 1100 at 14° from a, with a harmonic mean of 777. A product of over 999 isn't given as a value, since it is only rough, and the k-mesh's noise can make it far too low.", "With under 0.02 states per eV and atom at the Fermi level the sums are unsure, since the k-meshes may miss or misjudge such small pockets of carriers.", "The remaining notes are on the crystal's structure and ground state.", "The ground state's bands, in r²SCAN, touch or overlap only slightly, and that functional can close a real gap."]}, "run_times": {"this_property": ["r²SCAN single point with band energies, 6 runs (10 atoms, 352 k-points): from 13 s to 33 s (both of those: bands at 320 k-points) on 16 vCPUs (Intel Xeon), summing to 2.4 min.", "BoltzTraP2, band interpolation and Boltzmann transport, 3 runs (10 atoms, 3 bands): from 2 s (276 irreducible k-points) to 17 s (2,102 irreducible k-points) on 4 vCPUs (AMD EPYC), summing to 22 s.", "Together these used 40 vCPU-minutes."]}}